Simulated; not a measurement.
{"title": "Selective deposition: MoO₂Cl₂ [dichlorodioxomolybdenum] on a layer of the inhibitor IiPr [1,3-diisopropylimidazol-2-ylidene] on bare TiN(100)", "layer": {"each_molecule_binds_by": "IiPr → C₉H₁₅N₂* + ½ H₂", "molecules_in_the_full_cell": 3, "molecules_per_nm2": 1.7, "note": "The layer is taken as given here, whether or not it would form and last at a process's temperature."}, "notation": "A star marks what is bound to the surface, and an inhibitor's group is written as its formula in square brackets.", "series": [{"series": "Selective deposition: MoO₂Cl₂ [dichlorodioxomolybdenum] on a layer of IiPr [1,3-diisopropylimidazol-2-ylidene] on each surface", "what_changes": "the surface"}, {"series": "Selective deposition: each precursor on a layer of IiPr [1,3-diisopropylimidazol-2-ylidene] on bare TiN(100)", "what_changes": "the precursor"}, {"series": "Selective deposition: MoO₂Cl₂ [dichlorodioxomolybdenum] on a layer of each inhibitor on bare TiN(100)", "what_changes": "the inhibitor"}], "method": {"slab": "The slab was cut from the bulk crystal, with 4 atomic layers. The lowest 2 are held at the bulk's places. Its pattern was then repeated in a wider cell. Learned potentials proposed the layer's packing. For this record DFT relaxed all but the 80 held atoms of the slab's 238 (Ti₈₀C₂₇H₄₅N₈₆), in a periodic cell of 13.36 by 13.36 Å at 90° (1.78 nm²) that is 25 Å high. Those atoms and that height are the full layer's.", "dft": "Plane-wave PAW DFT, with a cutoff of 540 eV (around which the plane waves fade out), a 2×2 mesh of k-points shifted from Γ by 0.5 and 0.5 of a step, Gaussian smearing of 0.2 eV and a dipole correction. Each gas is one molecule in a box, at the same cutoff. Structures were converged on r²SCAN+rVV10's own forces, to 0.05 eV/Å, or at worst 0.1, unless a doubt says otherwise, by our optimiser, in which a learned potential only chooses the next point. Each energy is then a single point with a search for lower electronic states, magnetic ones included. The values in optB88-vdW and rev-vdW-DF2 are such single points on r²SCAN+rVV10's structures, and not those methods' own minima or saddles.", "search": "The structures were proposed by the potential PET-MAD (PET-MAD-S 1.6, learned from r²SCAN without spin), with D3(BJ) added. For binding, the whole precursor was dropped on the layer from up to 24 starts, and the lowest were briefly annealed with the layer. A reaction's own start counts as bound too, unless the potential's way in to it has a hump that would hinder it. A lower start behind such a hump is noted, or listed as a reaction if it binds by over 1.8 eV. Each search's energies count from the lowest, in DFT, of a few forms of the layer alone, among them any lower one that it had itself made. These reactions were searched, unless a note says otherwise: the sort that is fastest on the clean face and up to two others, at the roomiest places that the layer leaves, and the likeliest of a few sorts of attack on the inhibitor. For each, the precursor was lowered into the layer from up to 24 starts, held with its bonds half made, and annealed. The lowest structures were climbed to saddles, or scanned along those bonds. Where the top was low, the precursor was also drawn back out by stages, to look for a higher point on its way in. DFT then converged the best path's top and its products, but didn't follow the path between them. A saddle has a negative curvature in DFT along the reacting bonds, and may have soft unstable motions besides. Where none was reached, the top is a structure that springs held, without the springs' energy, which can lie above or below the true saddle. Where the way in has a top too, the values are for the one whose free energy at 500 K is estimated to be higher, and each rate takes whichever is higher by its own method and temperature. A second learned potential also annealed some of the best structures, and its structure is used where DFT found that clearly lower. A lower pose or path, or another reaction altogether, may exist.", "warnings": "The optimiser's points go through the program's interface for dynamics, which can warn of a trajectory's energy whenever the search jumps to an unrelated structure. A real change of electronic state at a given structure shows against its single point, and is then listed as a doubt.", "states": "All of these are r²SCAN+rVV10's, unless a key names another method. An atom's number is its place in the cell, and a bonded neighbour is any atom within about 1.3 times the sum of the covalent radii, which at a saddle can be a mere contact. Energies count from the surface before the step, with any arriving gas far away. The dipole is the whole cell's, and is positive where its positive end is on top. The room above a site is the mean distance to the inhibitors' nearest heavy atom from points 1.5, 3 and 4.5 Å above it, each counted up to 6 Å. Positions are those of the precursor and the atoms that hold it, with the vacuum along +z.", "rates": "Rates are by transition-state theory, from each named method's energies on r²SCAN+rVV10's structures, with a value for each temperature. The spread is the range of the methods' logarithms. rev-vdW-DF2 and optB88-vdW are close kin, so their agreement shows little. Gases are ideal, with their translation, rigid rotation, symmetry number and spin. Vibrations from the clean face are r²SCAN+rVV10's harmonic ones for the same sort of state without the inhibitor, so they leave out any entropy that crowding takes. Estimated vibrations come from a rule of ours, which turns a gas's rigid motions into soft vibrations and is fitted to calculated ones, so their prefactors are only typical ones. On 919 calculated states, most of them outside that fit, it misses the free energy's thermal part by 12% on average (about 13-fold in a rate at 280 °C), and by far more with bulky ligands, so it's shifted to match a like calculated state where there is one. Every site is taken to cover 0.2 nm², to match the calculated one, to ignore its neighbours and to trap each molecule that strikes it while it's empty. Desorption follows from that by detailed balance. “At once” marks a constant over kT/h, about 10¹³ s⁻¹, where this theory fails and no spread is given. A reaction's rate is how fast an unreacted site is converted for good, if that were its only reaction. A product can fall back until its by-product leaves, or until a further step uses it up, which is assumed to take a second. Only the time that a site spends unreacted is counted, so a rate can exceed that step's. The rate includes the wait for a molecule, so it can't exceed the collisions, and methods that all reach that limit may still differ on the barrier. Tunnelling, other conformers and a weakly bound molecule's free gliding are left out, so the spread isn't the whole error. These are single steps on an ideal face, and not rates of growth."}, "known_errors": ["This method's transition states missed our check against measurements: r²SCAN+rVV10 put 18 of 19, mostly of small molecules on silicon and metals, lower against the gas than experiments do, and was off by 0.38 eV on average (76% of their mean size, or 3.7 decades in a rate at 250 °C), and rev-vdW-DF2 by 0.30 eV (59%). A second check judged r²SCAN+rVV10's mean errors by pass marks that we fixed beforehand. Its measurements are mostly of small molecules, and its desorptions mostly of weakly bound ones, near 200 K. The 55 free-energy barriers to desorption from metals were 22% off, mostly too high, which passes, but is no better than guessing one value for all (rev-vdW-DF2 was 30% off, mostly too low, and misses). Without Au and Ag r²SCAN+rVV10's error is 32%, which would miss. The 31 on bare oxides and graphite were 18% off, which passes (rev-vdW-DF2 was 29% off, and misses). The 20 prefactors of desorption were 1.5 decades off, mostly too high, which only just passes, but is no better than guessing one value for all. The 16 free-energy barriers to a first reaction on metals were 26% off, mostly too low, which misses (rev-vdW-DF2 was 26% off, mostly too low, and misses). The 14 free-energy barriers to a layer's decomposition on metals were 51% off, mostly too high, which misses, and is no better than guessing one value for all (rev-vdW-DF2 was 50% off, and misses). The worst was four times too high, in a perfect layer that left its fragments no free site, and 3 more layers gave no value. The 10 chances that a precursor reacts at a collision were 4.2 decades off, too high in 8, which misses, and is no better than guessing one value for all (rev-vdW-DF2 was 4.0 decades off, too high in 8, and misses). About half of those references are our estimates from the dose that saturates a face, whereas the calculation is for its best site. The 12 chances that H₂ or CH₄ reacts at a collision with a metal were 1.6 decades off, too high in 12, which passes (rev-vdW-DF2 was 1.0 decades off, too high in 10, and passes). The 43 full layers' densities were 27% off, which misses. On metals the outcome was right for 42 of 43 molecules that react on heating, and 18 of 27 that leave whole, which misses. Another 5 of its slowest cases hadn't ended. No rate was checked for a precursor of Mo, Ru or Hf, on a native oxide, or for any precursor on a layer.", "The layer is one packing in a small periodic cell, on an ideal slab, and a missing molecule repeats in every cell. A real layer has a range of gaps, and boundaries and dirt, and can spread aside to make room. A co-reactant can also change it, as by hydrolysing a silane's remaining ligands. So these numbers don't say whether a real film grows. No barrier in a layer has been checked against a measurement.", "Forty cases on layers were searched again, from another seed and with twice the effort. In r²SCAN+rVV10, 76 bound states moved by 0.06 eV on average (5% of the binding), and three were lower by 0.2 to 0.9 eV. 126 reactions' tops moved by 0.15 eV (13% of their mean distance from the gas's level): 12 were lower by 0.2 to 1.3 eV, and 14 higher by 0.2 to 1.0. So the fastest rate at 250 °C moved over a hundredfold on 17 of 75 faces. Both searches share their potentials and their rules for sites, and can miss the same path.", "Outside the rates, energies are electronic ones, extrapolated to no smearing, with no zero-point, thermal or entropy terms and no spin–orbit coupling. They hold for this slab and coverage, and the slab's size wasn't varied for this case.", "These are calculated steps on ideal slabs, and no forecast of whether or where a film grows, even where the methods agree. A rule that we built on such steps called 22 of 50 published cases of selective deposition rightly (44%), where always saying “no selectivity” gets 25."], "on_the_full_layer": {"doubts": ["Some of these results are doubtful; see the notes after them."], "the_layer_alone": {"room_above_the_roomiest_site_Å": 3.3, "work_function_eV": 2.09, "dipole_e_Å": 0.42}, "binding": {"doubts": ["Some of these results are doubtful; see the notes after them."], "value": {"quantity": "adsorption energy of the whole precursor, which is negative where it binds", "eV": {"r²SCAN+rVV10": -4.01, "optB88-vdW": -3.62, "rev-vdW-DF2": -3.33}, "agreement": "The slab's 3 methods with dispersion agree on the sign, and span 0.68 eV, or 17% of r²SCAN+rVV10's value."}, "held_by": "bonding of its O to the face's Ti, bonding of its Mo to the face's N and bonding of its Cl to the face's Ti", "shortest_distances_Å": {"its Mo to the face's N": 2.15, "its O to the face's Ti": 1.89}, "height_of_its_Mo_above_the_undisturbed_layer's_highest_heavy_atom_Å": -2.5, "bader_charge_of_the_bound_molecule_e": -1.51, "notes": ["optB88-vdW's values are less sure, since the program warned of the bound precursor and the layer alone (density in vacuum).", "rev-vdW-DF2's values are less sure, since the program warned of the bound precursor and the layer alone (density in vacuum)."], "notes_on_the_results": {"doubts": ["The program warned of the electronic state or energy of the bound precursor (density in vacuum)."]}}, "reactions": [{"sort": "scission of its Mo–Cl bond", "equation": "MoO₂Cl₂ → MoO₂Cl* + Cl*"}], "not_searched": ["No further reaction was searched, since in the learned potential the precursor reacts freely with the face itself."], "note_on_the_rates": "The bound precursor hardly leaves at these temperatures, so its metal is taken up however slowly it then reacts.", "rates": {"celsius": [250, 400, 550], "gas_pressure_Pa": 10, "log10_collisions_with_a_site_per_second": [4.2, 4.2, 4.1], "the_whole_molecule": {"vibrations": "estimated", "entropy_of_adsorption_J_per_mol_K_at_400_C_and_1_bar": -214, "desorption": {"log10_prefactor_per_second_at_400_C": 19.1, "arrhenius_activation_energy_eV_at_400_C": {"r²SCAN+rVV10": 3.93, "rev-vdW-DF2": 3.26, "optB88-vdW": 3.55}, "log10_rate_constant_per_second": {"r²SCAN+rVV10": [-18.8, -10.3, -5.0], "rev-vdW-DF2": [-12.3, -5.3, -0.9], "optB88-vdW": [-15.1, -7.5, -2.6], "spread": [6.5, 5.0, 4.1]}}, "log10_share_of_sites_taken_if_it_did_not_react": {"r²SCAN+rVV10": [0.0, 0.0, 0.0], "rev-vdW-DF2": [0.0, 0.0, 0.0], "optB88-vdW": [0.0, 0.0, 0.0], "spread": [0.0, 0.0, 0.0]}}, "reactions": [{"equation": "MoO₂Cl₂ → MoO₂Cl* + Cl*"}]}, "notes_on_the_results": {"doubts": ["The program warned of the electronic state or energy of the layer alone (density in vacuum)."]}}, "on_the_layer_with_one_molecule_missing": {"doubts": ["Some of these results are doubtful; see the notes after them."], "the_layer_alone": {"room_above_the_roomiest_site_Å": 4.0, "work_function_eV": 2.28, "dipole_e_Å": 0.26}, "binding": {"doubts": ["Some of these results are doubtful; see the notes after them."], "value": {"quantity": "adsorption energy of the whole precursor, which is negative where it binds", "eV": {"r²SCAN+rVV10": -5.14, "optB88-vdW": -4.66, "rev-vdW-DF2": -4.39}, "agreement": "The slab's 3 methods with dispersion agree on the sign, and span 0.75 eV, or 15% of r²SCAN+rVV10's value."}, "held_by": "bonding of its O to the face's Ti, bonding of its Mo to the face's N and bonding of its Cl to the face's Ti", "shortest_distances_Å": {"its O to the face's Ti": 1.88, "its Mo to the face's N": 2.02}, "height_of_its_Mo_above_the_undisturbed_layer's_highest_heavy_atom_Å": -2.5, "bader_charge_of_the_bound_molecule_e": -1.74, "notes": ["optB88-vdW's values are less sure, since the program warned of the bound precursor and the layer alone (density in vacuum).", "rev-vdW-DF2's values are less sure, since the program warned of the bound precursor and the layer alone (density in vacuum)."], "notes_on_the_results": {"doubts": ["The program warned of the electronic state or energy of the bound precursor (density in vacuum)."]}}, "reactions": [{"sort": "scission of its Mo–Cl bond", "equation": "MoO₂Cl₂ → MoO₂Cl* + Cl*", "outcome": "DFT converged a saddle, which in the learned potential leads from the whole precursor to the products. On the way in between the inhibitors, the potential found no hump that lay above both its own top of the reaction and a level 1.1 eV under the gas.", "doubts": ["Some of these results are doubtful; see the notes after them."], "values": [{"quantity": "energy of the saddle, from the layer and the gas apart", "eV": {"r²SCAN+rVV10": -4.25, "optB88-vdW": -3.82, "rev-vdW-DF2": -3.52}, "agreement": "The slab's 3 methods with dispersion agree on the sign, and span 0.73 eV, or 17% of r²SCAN+rVV10's value."}, {"quantity": "barrier, from the bound precursor to the saddle", "eV": {"r²SCAN+rVV10": 0.89, "optB88-vdW": 0.83, "rev-vdW-DF2": 0.87}, "agreement": "The slab's 3 methods with dispersion span 0.06 eV, or 7% of r²SCAN+rVV10's value."}, {"quantity": "that top less the same reaction's on the clean face, each from its own reactants apart, in its own cell and at its own best site, which needn't be the same one", "eV": {"r²SCAN+rVV10": -0.3, "optB88-vdW": -0.34, "rev-vdW-DF2": -0.27}, "agreement": "The slab's 3 methods with dispersion agree on the sign, and span 0.07 eV, or 23% of r²SCAN+rVV10's value."}, {"quantity": "reaction energy with all the products on the surface, from the layer and the gas apart", "eV": {"r²SCAN+rVV10": -4.56, "optB88-vdW": -4.1, "rev-vdW-DF2": -3.79}, "agreement": "The slab's 3 methods with dispersion agree on the sign, and span 0.77 eV, or 17% of r²SCAN+rVV10's value."}], "notes": ["optB88-vdW's values are less sure, since the program warned of the reaction's top, the products on the surface and the layer alone (density in vacuum).", "rev-vdW-DF2's values are less sure, since the program warned of the reaction's top, the products on the surface and the layer alone (density in vacuum)."], "states": [{"state": "the reaction's top", "energy_eV": -4.25, "lengths_Å": {"Mo213–Cl216": 3.91, "Cl216–Ti133": 2.8}, "height_of_its_Mo_above_the_undisturbed_layer's_highest_heavy_atom_Å": -2.6, "bonded_neighbours_Å": {"Ti133": "N145 2.03, N113 2.05, N146 2.12, N150 2.15, N151 2.17, Cl216 2.80", "Mo213": "O215 1.81, O214 1.89, N151 2.04, Cl217 2.43", "Cl216": "Ti140 2.72, Ti133 2.80"}, "bader_charges_e": {"Ti133": 1.86, "Mo213": 1.64, "Cl216": -0.75}, "work_function_eV": 3.02, "dipole_e_Å": -0.5}, {"state": "the products on the surface", "energy_eV": -4.56, "lengths_Å": {"Mo213–Cl216": 5.18, "Cl216–Ti133": 3.88}, "height_of_its_Mo_above_the_undisturbed_layer's_highest_heavy_atom_Å": -2.6, "bonded_neighbours_Å": {"Ti133": "N113 1.98, N145 2.03, N146 2.11, N150 2.13, N151 2.14", "Mo213": "O215 1.80, O214 1.89, N151 2.05, Cl217 2.41", "Cl216": "Ti140 2.38"}, "bader_charges_e": {"Ti133": 1.83, "Mo213": 1.63, "Cl216": -0.72}, "work_function_eV": 3.05, "dipole_e_Å": -0.53}], "positions_Å": {"the reaction's top": "N113 12.02 2.67 10.26; Ti121 13.33 0.01 12.57; Ti122 16.08 1.35 12.50; Ti133 11.90 2.76 12.31; Ti134 14.71 4.03 12.40; Ti140 10.68 5.34 12.35; N145 9.95 3.32 12.26; N146 12.72 4.71 12.26; N150 11.32 0.69 12.36; N151 13.94 2.04 12.34; Mo213 14.46 1.89 14.31; O214 13.45 0.29 14.44; O215 16.19 1.38 14.49; Cl216 11.24 4.07 14.69; Cl217 14.80 4.21 14.91"}, "notes_on_the_results": {"doubts": ["The program warned of the electronic state or energy of the reaction's top (density in vacuum).", "The program warned of the electronic state or energy of the products on the surface (density in vacuum)."]}}], "not_searched": ["No further reaction was searched, since in the learned potential the precursor reacts freely with the face itself."], "note_on_the_rates": "The bound precursor hardly leaves at these temperatures, so its metal is taken up however slowly it then reacts.", "rates": {"celsius": [250, 400, 550], "gas_pressure_Pa": 10, "log10_collisions_with_a_site_per_second": [4.2, 4.2, 4.1], "the_whole_molecule": {"vibrations": "estimated", "entropy_of_adsorption_J_per_mol_K_at_400_C_and_1_bar": -214, "desorption": {"log10_prefactor_per_second_at_400_C": 19.1, "arrhenius_activation_energy_eV_at_400_C": {"r²SCAN+rVV10": 5.07, "rev-vdW-DF2": 4.31, "optB88-vdW": 4.59}, "log10_rate_constant_per_second": {"r²SCAN+rVV10": [-29.7, -18.8, -11.9], "rev-vdW-DF2": [-22.5, -13.2, -7.3], "optB88-vdW": [-25.1, -15.2, -9.0], "spread": [7.2, 5.6, 4.6]}}, "log10_share_of_sites_taken_if_it_did_not_react": {"r²SCAN+rVV10": [0.0, 0.0, 0.0], "rev-vdW-DF2": [0.0, 0.0, 0.0], "optB88-vdW": [0.0, 0.0, 0.0], "spread": [0.0, 0.0, 0.0]}}, "reactions": [{"equation": "MoO₂Cl₂ → MoO₂Cl* + Cl*", "note": "By r²SCAN+rVV10 at 250 °C its product mostly falls back, so its rate rests on the assumed further step, and would be higher if that is quicker.", "vibrations": "from the clean face and estimated", "over_its_transition_state_from_the_bound_molecule": {"log10_prefactor_per_second_at_400_C": 13.2, "arrhenius_activation_energy_eV_at_400_C": {"r²SCAN+rVV10": 0.94, "rev-vdW-DF2": 0.92, "optB88-vdW": 0.89}, "log10_rate_constant_per_second": {"r²SCAN+rVV10": [4.1, 6.2, 7.4], "rev-vdW-DF2": [4.3, 6.3, 7.6], "optB88-vdW": [4.6, 6.5, 7.8], "spread": [0.5, 0.3, 0.4]}}, "log10_reverse_rate_constant_per_second": {"r²SCAN+rVV10": [9.2, 9.9, 10.3], "rev-vdW-DF2": [9.6, 10.1, 10.5], "optB88-vdW": [9.5, 10.1, 10.5], "spread": [0.4, 0.2, 0.2]}, "log10_rate_of_first_reaching_its_product_per_site_per_second": {"r²SCAN+rVV10": [3.9, 4.2, 4.1], "rev-vdW-DF2": [4.0, 4.2, 4.1], "optB88-vdW": [4.1, 4.2, 4.1], "spread": [0.2, 0.0, 0.0]}, "log10_rate_per_site_per_second": {"r²SCAN+rVV10": [-5.1, -3.7, -2.9], "rev-vdW-DF2": [-5.2, -3.8, -2.9], "optB88-vdW": [-4.9, -3.6, -2.7], "spread": [0.3, 0.2, 0.2]}}]}, "notes_on_the_results": {"doubts": ["The program warned of the electronic state or energy of the layer alone (density in vacuum)."]}}, "run_times": ["annealing of the layer with the learned potential PET-MAD and D3(BJ), 2 runs (212 to 238 atoms): 657 to 684 s each on 16 vCPUs (AMD EPYC).", "search for the precursor's poses on the layer with the learned potential PET-MAD and D3(BJ), 2 runs (217 to 243 atoms): 1,139 to 1,366 s each on 16 vCPUs (AMD EPYC, Intel Xeon).", "search for the precursor's reaction in the layer with the learned potential PET-MAD and D3(BJ), 2 runs (217 to 243 atoms): 3,298 to 4,556 s each on 16 vCPUs (AMD EPYC, Intel Xeon).", "r²SCAN+rVV10 relaxation of a molecule in the DFT code, with the learned potential PET-MAD choosing the steps (5 atoms): 22 s on 8 vCPUs (AMD EPYC).", "r²SCAN+rVV10 single point of a molecule in the DFT code, with a search for lower electronic states (5 atoms): 33 s on 8 vCPUs (AMD EPYC).", "r²SCAN+rVV10 relaxation, with the learned potential PET-MAD choosing the steps, 10 runs (212 to 243 atoms): 124 to 2,231 s each on 16 vCPUs (AMD EPYC, Intel Xeon).", "anneals by molecular dynamics, and relaxations with a learned potential, and not DFT, 5 runs (217 to 243 atoms): 169 to 215 s each on one shared H100.", "r²SCAN+rVV10 single point, with a search for lower electronic states, 8 runs (212 to 243 atoms): 943 to 8,407 s each on 16 vCPUs (AMD EPYC, Intel Xeon).", "r²SCAN+rVV10 search for a saddle in the DFT code, with the learned potential PET-MAD choosing the steps, 3 runs (217 to 243 atoms): 457 to 3,687 s each on 16 vCPUs (AMD EPYC).", "r²SCAN+rVV10 search for a saddle in the DFT code, with the learned potential PET-MAD choosing the steps (243 atoms): 5,302 s on 32 vCPUs (AMD EPYC).", "r²SCAN+rVV10 single point, with a search for lower electronic states (243 atoms): 404 s on 32 vCPUs (AMD EPYC).", "rev-vdW-DF2 single point, with a search for lower electronic states, 8 runs (212 to 243 atoms): 322 to 1,702 s each on 16 vCPUs (AMD EPYC, Intel Xeon).", "optB88-vdW single point, with a search for lower electronic states, 8 runs (212 to 243 atoms): 570 to 2,425 s each on 16 vCPUs (AMD EPYC, Intel Xeon).", "rev-vdW-DF2 single point of a molecule in the DFT code, with a search for lower electronic states (5 atoms): 16 s on 8 vCPUs (AMD EPYC).", "optB88-vdW single point of a molecule in the DFT code, with a search for lower electronic states (5 atoms): 15 s on 8 vCPUs (AMD EPYC)."]}